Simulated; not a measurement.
{"formula": "MgZnSeS", "space_group": "R3m", "property": "vacancy", "of": {"defect": "Mg vacancy", "charge": 0}, "method": {"name": "r²SCAN supercell, relaxed in a fixed cell", "program": "dft", "known_error": "In 25 pure metals the vacancy's energy was 0.3 eV from the measured one on average and up to 1.1 eV off, and five vacancies other than O's in compounds with a gap were 0.2 to 1.1 eV too low; no alloy or metallic compound was checked, and of magnetic compounds only two oxides, whose O vacancies were 0.3 and 0.9 eV too high."}, "notes": ["It is in a supercell of 64 atoms that repeats every 11.3 Å.", "In the compound the chemical potential of Mg is at most its element's, and wherever it is lower, the vacancy costs less by as much.", "Only the neutral defect was calculated, though in a crystal with a gap a charged one may cost less.", "The remaining notes are on the crystal's structure and ground state.", "The gap in r²SCAN is typically 20 to 30% too narrow, by our tests."], "caution": "Some of these results are doubtful; see the notes after them.", "values": {"formation_energy_with_its_atom_put_in_its_element_eV": 6.01, "element_as": "hcp Mg (space group P6_3/mmc)", "change_of_net_moment_muB": 0.0}, "structure": {"cell": {"a": 4.011, "c": 19.619}, "sites": [["Mg", "3a", 0, 0, 0], ["Zn", "3a", 0, 0, 0.4923], ["Se", "3a", 0, 0, 0.8683], ["S", "3a", 0, 0, 0.3731]], "relaxed_in": "r²SCAN", "starting_structure": "a calculated one from the Alexandria database"}, "ground_state": {"method": "r²SCAN", "program": "dft", "energy_above_hull_meV_per_atom": 26, "magnetic_order": "none"}, "notes_on_the_results": {"notes": ["With no atom moved, it would take 6.27 eV in a run without spin, and perhaps far less with spin.", "Relaxing moves the nearest atoms: 3 S by 0.03 to 0.54 Å inwards; 1 Se by 0.58 Å inwards. The only distance that shortens by 0.4 Å or more, to under 3.6 Å, is S–Se, from 4.08 to 2.28 Å.", "The crystal's gap in r²SCAN is 2.53 eV, and the vacancy leaves 2.0 empty states in it, about 2.1 eV above the valence band.", "A learned potential (PET-OMat) gave DFT its first guess, and found no other low minimum by pushing the atoms around this vacancy. Two further starting structures for DFT had a new bond between two of the vacancy's anions. One of those gave the lowest form. Also relaxed: the same site from its first guess, 0.03 eV higher (its largest move is Zn's 0.12 Å); the same site from a starting structure with bonded anions, 0.51 eV higher (its largest move is S's 0.96 Å and its shortest new contact is S–S at 2.13 Å)."]}, "run_times": {"this_property": ["The learned potential PET-OMat, relaxations of a supercell with a vacancy (63 atoms, 1 defect position): 26 s on 16 vCPUs (Intel Xeon).", "r²SCAN relaxation in a fixed cell, 5 runs (4 k-points): from 18 s (63 atoms, 5 steps) to 37 s (63 atoms, spin-polarised, 6 steps) on 16 vCPUs (AMD EPYC), summing to 2.1 min.", "r²SCAN single point, 11 runs (63 atoms): from 18 s (4 k-points, spin-polarised) to 62 s (3×3×3 k-mesh, spin-polarised) on 16 vCPUs (AMD EPYC), summing to 5.5 min.", "r²SCAN single point, 3 runs: from 5 s (4 atoms, 64 k-points) to 27 s (63 atoms, 4 k-points) on 4 vCPUs (AMD EPYC), summing to 40 s.", "Together these used 2.2 vCPU-hours.", "Its runs, timed or not, include those on the perfect crystal, but not any shared ones behind its element's energy."]}}